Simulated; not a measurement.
{"material": "NiSi₂ on CdS(10-10)", "family": "semiconductors under one contact", "design": {"semiconductor": "CdS", "face": "(10-10)", "contact": "NiSi2"}, "name": "NiSi₂ on CdS(10-10)", "semiconductor": "CdS", "semiconductor_face": "(10-10)", "contact": "NiSi2", "contact_structure": "fluorite type", "contact_space_group": "Fm-3m", "spin": "none, so any magnetic order is left out", "terminating_element": null, "segregated_element": null, "method": "Periodic cells of alternating semiconductor and contact, each with two interfaces and its own orientation of the contact, which takes the strain. The learned potential PET-MAD chose each cell's endings and arrangement. Our DFT code then relaxed all but the semiconductor's middle in r²SCAN (PAW, 480 eV). A barrier joins r²SCAN's Fermi level to the bulk's HSE06 band edges through the electrostatic potential in that middle, with spin–orbit coupling in the valence edge. It and the interface energy are means of the cell's two interfaces. The interface energy is against the bulk semiconductor and the strained contact, whose strain energy is the learned potential's, at the chemical potentials given, which are in the middle of any range that is left free, and against the pure element for any added atoms. That with no reservoir has each cell at the potentials that favour it least, of those that the two crystals allow. A relaxation has settled once its forces are under 0.12 eV/Å and the next step promises under 0.03 eV, or once they are under 0.35 eV/Å and two steps have gained under 0.03 eV.", "check_against_measurements": {"summary": "The calculated electron barriers were compared with 84 published values, for cleanly laid metals and a few silicides on 16 semiconductors, and their difference between two semiconductors under one contact was 0.42 eV off (root mean square), or 0.38 eV without two partly finished cases. Diamond, SiC, GaN and ZnO were then set aside, as their barriers had been 0.6 to 1.2 eV off in separate checks of changing the contact, and on the other eleven it was 0.30 eV off, against 0.58 eV for predicting none, with barriers that were 0.16 eV too low on average, and nearly 0.4 eV on ZnS, ZnTe and CdTe. The difference between two contacts on one III–V crystal was worse than predicting none, and so was that between two nitrides or other such compounds on Si or Ge. On Ge, counting a later comparison, six of the seven contacts that were calculated under 0.35 eV measure 0.49 to 0.60. The ordered alloys, InAs, GaSb, AlSb, AlP, BP, BAs, BeTe, CdSe, the polar faces of CdS, compound contacts on any of these but Si and Ge, hole barriers, interface energies and the effect of changing the face are unchecked.", "properties": {"electron barrier": {"bar": "missed, with an error in a change of 0.42 eV, against a bar of 0.40 and 1.50 for predicting no change, once two partly finished cases are counted", "least_change_taken_as_resolved": "0.45 eV"}}, "failed": {"a barrier's change between two contacts on one III–V crystal": "an error in a change of 0.22 eV, against a bar of 0.40 and 0.17 for predicting no change", "a barrier's change between two nitrides or other such compounds on Si or Ge": "an error in a change of 0.36 eV, against a bar of 0.40 and 0.26 for predicting no change"}}, "notes": ["every interface is clean and at 0 K; the search lets the outer 3 to 4 Å of each crystal mix, which for a reactive metal can take up most or all of the contact, as that may be only 11 Å thick", "the search is short and can miss the lowest arrangement, and the barriers have no image lowering or band bending", "the k-mesh is shifted to leave out the zone's centre, so states at a band's very edge aren't sampled; a negative barrier means that the Fermi level lies in the band, and its size is rough", "VASP supplied the band edges' small steps from the k-mesh to the true extrema, and the spin–orbit shift"], "caution": "Some of these results are doubtful; see the notes after them.", "electron_barrier_eV": 0.42, "hole_barrier_eV": 1.74, "hse06_band_gap_eV": 2.16, "interface_energy_J_per_m2": 0.97, "interface_energy_with_no_reservoir_J_per_m2": 1.22, "values_are": "means over the cells", "cells_without_a_result": 0, "barrier_standard_error_eV": 0.14, "barrier_standard_error_is": "from the difference between a cell's two interfaces", "chemical_potentials_against_the_elements_eV": {"Cd": -0.81, "S": -0.81, "Ni": -0.53, "Si": -0.26}, "cells": [{"contact_face": "(311)", "contact_strains_percent": [-2.1, -4.0], "area_angstrom2": 113.1, "formula": "Cd59Ni40S61Si70", "electron_barrier_eV": 0.42, "hole_barrier_eV": 1.74, "interface_energy_J_per_m2": 1.07, "k_mesh": [4, 2, 1], "largest_force_eV_per_angstrom": 0.073, "relaxation_settled": true, "thickest_mixed_layer_angstrom": 0.0, "contact_atoms": 110, "contact_atoms_over_3.6_angstrom_from_the_semiconductors": 79, "structure_from_the_learned_potential": {"lattice_angstrom": [[-8.341, 0.0, 0.0], [-4.17, -13.555, 0.0], [-0.849, 3.028, 39.93]], "species": ["Si", "Si", "Si", "Si", "Si", "Si", "Si", "Si", "Si", "Si", "Ni", "Ni", "Ni", "Ni", "Ni", "Si", "Si", "Si", "Si", "Si", "Si", "Si", "Si", "Ni", "Si", "Ni", "Ni", "Ni", "Ni", "Si", "Cd", "S", "S", "Cd", "Cd", "Cd", "S", "S", "S", "Cd", "Cd", "S", "Cd", "S", "S", "Cd", "S", "Cd", "S", "S", "Cd", "Cd", "S", "Cd", "Cd", "S", "Cd", "S", "Cd", "S", "Cd", "S", "Cd", "S", "Cd", "S", "Cd", "S", "Cd", "S", "Cd", "S", "Cd", "S", "Cd", "S", "Cd", "S", "Cd", "S", "Cd", "S", "Cd", "S", "Cd", "S", "Cd", "S", "Cd", "S", "Cd", "S", "Cd", "S", "Cd", "S", "Cd", "S", "Cd", "S", "Cd", "S", "Cd", "S", "Cd", "S", "Cd", "S", "Cd", "S", "Cd", "S", "Cd", "S", "Cd", "S", "Cd", "S", "S", "Cd", "Cd", "S", "Cd", "Cd", "S", "S", "Cd", "S", "S", "Cd", "Cd", "S", "S", "Cd", "S", "Cd", "Cd", "S", "Cd", "Cd", "S", "S", "Cd", "Cd", "S", "S", "S", "S", "Cd", "S", "Ni", "Ni", "Ni", "Ni", "Si", "Si", "Si", "Ni", "Si", "Si", "Si", "Si", "Si", "Si", "Si", "Ni", "Ni", "Ni", "Ni", "Ni", "Si", "Si", "Si", "Si", "Si", "Si", "Si", "Si", "Si", "Si", "Ni", "Ni", "Ni", "Ni", "Ni", "Si", "Si", "Si", "Si", "Si", "Si", "Si", "Si", "Si", "Si", "Ni", "Ni", "Ni", "Ni", "Ni", "Si", "Si", "Si", "Si", "Si", "Si", "Si", "Si", "Si", "Si", "Ni", "Ni", "Ni", "Ni", "Ni", "Si", "Si", "Si", "Si", "Si", "Si", "Si", "Si", "Si", "Si", "Ni", "Ni", "Ni", "Ni", "Ni"], "cartesian_positions_angstrom": [[-10.309, -10.631, -16.249], [-6.921, -5.192, -16.238], [-4.469, -7.921, -16.214], [-7.767, -13.339, -16.198], [-1.076, -2.421, -16.188], [-9.424, -4.892, -15.4], [-4.462, -10.359, -15.283], [-3.568, -2.231, -15.309], [-6.961, -7.688, -15.235], [-10.45, -13.243, -15.191], [-7.736, -3.412, -15.126], [-2.773, -8.861, -15.068], [-1.915, -0.702, -15.052], [-5.278, -6.168, -15.05], [-8.728, -11.683, -15.006], [-5.999, -2.047, -14.593], [-6.982, -10.194, -14.528], [-9.431, -7.405, -14.531], [-3.54, -4.695, -14.538], [-4.523, -12.755, -14.44], [-9.553, -9.947, -13.858], [-3.535, -7.087, -13.819], [-6.098, -4.466, -13.776], [-7.917, -1.186, -13.858], [-6.979, -12.591, -13.724], [-1.776, -5.589, -13.399], [-7.888, -8.534, -13.344], [-4.401, -3.006, -13.368], [-5.254, -10.954, -13.277], [-8.353, -4.183, -13.048], [-4.066, -12.992, -11.705], [-8.308, -2.466, -11.652], [-4.382, -9.724, -11.559], [-8.124, -13.371, -11.509], [-8.415, -6.534, -11.487], [-4.299, -7.052, -11.376], [-4.145, -2.375, -11.306], [-8.306, -9.145, -11.233], [-10.285, -12.709, -10.336], [-10.506, -10.157, -10.331], [-2.086, -3.352, -10.225], [-6.261, -5.93, -10.235], [-6.218, -3.362, -10.243], [-2.218, -5.918, -10.208], [-6.066, -12.818, -10.089], [-6.314, -10.293, -10.041], [-10.457, -9.336, -7.901], [-10.393, -13.531, -7.896], [-2.062, -2.591, -7.811], [-6.272, -2.541, -7.85], [-6.271, -6.763, -7.812], [-10.445, -6.771, -7.803], [-6.276, -9.314, -7.734], [-2.025, -0.045, -7.689], [-4.156, -10.159, -6.607], [-4.089, -12.714, -6.608], [-8.403, -10.162, -6.612], [-8.332, -12.725, -6.632], [-8.322, -3.4, -6.597], [-8.356, -5.949, -6.622], [-4.183, -3.376, -6.62], [-4.191, -5.933, -6.616], [-8.341, -6.774, -4.214], [-8.341, -9.329, -4.214], [-4.17, -6.774, -4.214], [-4.17, -9.329, -4.214], [-8.341, -13.552, -4.214], [-4.17, -2.551, -4.214], [-4.17, -13.552, -4.214], [-8.341, -2.551, -4.214], [-10.426, -10.163, -3.01], [-10.426, -12.718, -3.01], [-6.256, -10.163, -3.01], [-6.256, -12.718, -3.01], [-6.256, -3.386, -3.01], [-6.256, -5.94, -3.01], [-2.085, -3.386, -3.01], [-2.085, -5.94, -3.01], [-6.256, -6.774, -0.602], [-6.256, -9.329, -0.602], [-2.085, -6.774, -0.602], [-10.426, -9.329, -0.602], [-6.256, -13.552, -0.602], [-2.085, -2.551, -0.602], [-10.426, -13.552, -0.602], [-6.256, -2.551, -0.602], [-8.341, -10.163, 0.602], [-8.341, -12.718, 0.602], [-4.17, -10.163, 0.602], [-4.17, -12.718, 0.602], [-4.17, -3.386, 0.602], [-4.17, -5.94, 0.602], [-8.341, -3.386, 0.602], [-8.341, -5.94, 0.602], [-4.17, -6.774, 3.01], [-4.17, -9.329, 3.01], [-8.341, -6.774, 3.01], [-8.341, -9.329, 3.01], [-4.17, -13.552, 3.01], [-8.341, -2.551, 3.01], [-8.341, -13.552, 3.01], [-4.17, -2.551, 3.01], [-6.256, -10.163, 4.214], [-6.256, -12.718, 4.214], [-10.426, -10.163, 4.214], [-10.426, -12.718, 4.214], [-2.085, -3.386, 4.214], [-2.085, -5.94, 4.214], [-6.256, -3.386, 4.214], [-6.256, -5.94, 4.214], [-2.124, -6.787, 6.599], [-10.402, -9.335, 6.62], [-6.277, -6.783, 6.617], [-6.226, -9.338, 6.63], [-10.481, -13.574, 6.58], [-6.257, -2.576, 6.627], [-6.186, -13.551, 6.616], [-2.068, -2.559, 6.63], [-8.35, -12.685, 7.626], [-4.16, -3.434, 7.77], [-4.137, -10.204, 7.796], [-8.382, -5.943, 7.812], [-8.333, -3.382, 7.839], [-8.317, -10.139, 7.835], [-4.19, -5.983, 7.857], [-4.138, -12.76, 7.904], [-4.275, -0.058, 9.924], [-4.163, -2.61, 10.184], [-4.032, -9.35, 10.208], [-8.465, -6.786, 10.183], [-4.112, -6.804, 10.265], [-8.279, -9.329, 10.26], [-8.281, -2.58, 10.279], [-12.298, -13.564, 10.379], [-6.294, -12.791, 11.058], [-6.122, -10.252, 11.239], [-2.048, -3.412, 11.362], [-6.313, -6.02, 11.384], [-6.201, -3.479, 11.37], [-10.342, -10.341, 11.399], [-10.2, -12.822, 11.558], [-2.129, -5.935, 11.614], [-7.595, -12.91, 13.167], [-7.412, -6.575, 13.548], [-2.607, -2.161, 13.575], [-10.278, -9.123, 13.682], [-6.088, -10.547, 13.825], [-5.907, -2.903, 13.965], [-2.825, -6.596, 14.107], [-8.246, -0.149, 14.141], [-3.879, -3.319, 15.017], [-6.814, -8.875, 15.058], [-4.451, -11.603, 15.073], [-6.25, -0.844, 15.089], [-1.372, -1.456, 15.208], [-7.236, -4.125, 15.195], [-5.192, -7.244, 15.378], [-8.898, -5.552, 15.435], [-11.057, -10.054, 15.418], [-8.651, -12.844, 15.453], [-2.199, -4.281, 16.181], [-11.138, -12.587, 16.216], [-5.201, -9.828, 16.244], [-7.754, -7.255, 16.274], [-4.498, -1.638, 16.353], [-8.689, -3.011, 16.595], [-6.242, -5.608, 16.694], [-2.748, -0.267, 16.723], [-9.498, -11.132, 16.746], [-3.584, -8.326, 16.736], [-10.206, -6.77, 16.948], [-7.804, -9.626, 16.958], [-4.549, -4.15, 16.981], [-5.302, -12.295, 17.068], [-7.003, -1.526, 17.099], [-4.533, -6.615, 17.865], [-7.787, -12.072, 17.888], [-10.298, -9.35, 17.89], [-1.135, -1.262, 17.911], [-7.032, -3.914, 17.946], [-5.32, -2.448, 18.386], [-8.64, -7.894, 18.355], [-11.969, -13.309, 18.324], [-2.869, -5.133, 18.316], [-6.126, -10.542, 18.322], [-6.974, -6.379, 18.72], [-10.293, -11.8, 18.751], [-1.153, -3.677, 18.675], [-4.43, -9.062, 18.729], [-3.607, -0.962, 18.731], [-6.14, -0.707, 19.582], [-9.525, -6.149, 19.531], [-4.478, -11.563, 19.536], [-3.661, -3.426, 19.594], [-6.981, -8.852, 19.563], [-8.616, -12.784, 19.986], [-7.845, -4.669, 20.005], [-11.154, -10.08, 20.009], [-1.96, -1.959, 20.004], [-5.316, -7.354, 19.992], [-6.14, -3.188, 20.397], [-9.465, -8.592, 20.376], [-0.281, -0.46, 20.376], [-3.633, -5.875, 20.367], [-6.948, -11.28, 20.374], [-9.479, -11.059, 21.23], [-8.651, -2.939, 21.255], [-3.667, -8.356, 21.248], [-2.788, -0.211, 21.248], [-6.18, -5.653, 21.259], [-7.809, -9.565, 21.623], [-6.959, -1.445, 21.615], [-10.318, -6.867, 21.612], [-5.286, -12.268, 21.589], [-4.484, -4.165, 21.643], [-9.434, -13.515, 22.043], [-8.639, -5.39, 22.072], [-3.612, -10.786, 22.092], [-2.782, -2.68, 22.048], [-6.13, -8.09, 22.065], [-8.698, -7.882, 22.917], [-11.959, -13.252, 22.836], [-2.806, -5.14, 22.878], [-6.155, -10.561, 22.868], [-5.302, -2.423, 22.89], [-7.011, -6.399, 23.313], [-10.268, -11.793, 23.247], [-1.121, -3.655, 23.306], [-4.496, -9.076, 23.316], [-3.616, -0.942, 23.263]]}, "structure_relaxed_in_r2scan": {"lattice_angstrom": [[-8.341, 0.0, 0.0], [-4.17, -13.555, 0.0], [-0.84, 3.07, 39.968]], "species": ["Si", "Si", "Si", "Si", "Si", "Si", "Si", "Si", "Si", "Si", "Ni", "Ni", "Ni", "Ni", "Ni", "Si", "Si", "Si", "Si", "Si", "Si", "Si", "Si", "Ni", "Si", "Ni", "Ni", "Ni", "Ni", "Si", "Cd", "S", "S", "Cd", "Cd", "Cd", "S", "S", "S", "Cd", "Cd", "S", "Cd", "S", "S", "Cd", "S", "Cd", "S", "S", "Cd", "Cd", "S", "Cd", "Cd", "S", "Cd", "S", "Cd", "S", "Cd", "S", "Cd", "S", "Cd", "S", "Cd", "S", "Cd", "S", "Cd", "S", "Cd", "S", "Cd", "S", "Cd", "S", "Cd", "S", "Cd", "S", "Cd", "S", "Cd", "S", "Cd", "S", "Cd", "S", "Cd", "S", "Cd", "S", "Cd", "S", "Cd", "S", "Cd", "S", "Cd", "S", "Cd", "S", "Cd", "S", "Cd", "S", "Cd", "S", "Cd", "S", "Cd", "S", "Cd", "S", "Cd", "S", "S", "Cd", "Cd", "S", "Cd", "Cd", "S", "S", "Cd", "S", "S", "Cd", "Cd", "S", "S", "Cd", "S", "Cd", "Cd", "S", "Cd", "Cd", "S", "S", "Cd", "Cd", "S", "S", "S", "S", "Cd", "S", "Ni", "Ni", "Ni", "Ni", "Si", "Si", "Si", "Ni", "Si", "Si", "Si", "Si", "Si", "Si", "Si", "Ni", "Ni", "Ni", "Ni", "Ni", "Si", "Si", "Si", "Si", "Si", "Si", "Si", "Si", "Si", "Si", "Ni", "Ni", "Ni", "Ni", "Ni", "Si", "Si", "Si", "Si", "Si", "Si", "Si", "Si", "Si", "Si", "Ni", "Ni", "Ni", "Ni", "Ni", "Si", "Si", "Si", "Si", "Si", "Si", "Si", "Si", "Si", "Si", "Ni", "Ni", "Ni", "Ni", "Ni", "Si", "Si", "Si", "Si", "Si", "Si", "Si", "Si", "Si", "Si", "Ni", "Ni", "Ni", "Ni", "Ni"], "cartesian_positions_angstrom": [[-10.311, -10.638, -16.275], [-6.929, -5.199, -16.278], [-4.483, -7.928, -16.234], [-7.774, -13.352, -16.217], [-1.087, -2.447, -16.238], [-9.421, -4.903, -15.433], [-4.45, -10.379, -15.338], [-3.546, -2.247, -15.34], [-6.974, -7.691, -15.271], [-10.411, -13.257, -15.209], [-7.741, -3.423, -15.147], [-2.782, -8.871, -15.071], [-1.908, -0.711, -15.069], [-5.292, -6.167, -15.067], [-8.702, -11.666, -15.034], [-5.975, -2.068, -14.624], [-6.962, -10.178, -14.536], [-9.43, -7.409, -14.528], [-3.537, -4.703, -14.575], [-4.508, -12.761, -14.434], [-9.567, -9.959, -13.871], [-3.534, -7.081, -13.844], [-6.121, -4.472, -13.783], [-7.82, -1.14, -13.806], [-6.972, -12.584, -13.766], [-1.781, -5.57, -13.43], [-7.884, -8.535, -13.342], [-4.377, -3.022, -13.384], [-5.229, -10.936, -13.31], [-8.373, -4.157, -13.055], [-4.033, -12.96, -11.717], [-8.34, -2.441, -11.67], [-4.382, -9.71, -11.52], [-8.1, -13.359, -11.543], [-8.472, -6.534, -11.499], [-4.271, -7.03, -11.385], [-4.174, -2.366, -11.296], [-8.326, -9.166, -11.244], [-10.258, -12.686, -10.326], [-10.52, -10.144, -10.29], [-2.115, -3.348, -10.243], [-6.282, -5.935, -10.253], [-6.247, -3.361, -10.267], [-2.226, -5.906, -10.147], [-6.046, -12.809, -10.09], [-6.333, -10.286, -10.039], [-10.457, -9.326, -7.863], [-10.391, -13.546, -7.913], [-2.066, -2.586, -7.809], [-6.28, -2.549, -7.853], [-6.272, -6.764, -7.84], [-10.438, -6.766, -7.766], [-6.281, -9.312, -7.724], [-2.026, -0.044, -7.708], [-4.165, -10.173, -6.609], [-4.086, -12.719, -6.608], [-8.4, -10.177, -6.611], [-8.332, -12.732, -6.631], [-8.328, -3.398, -6.604], [-8.34, -5.943, -6.61], [-4.186, -3.378, -6.631], [-4.204, -5.932, -6.608], [-8.341, -6.774, -4.214], [-8.341, -9.329, -4.214], [-4.17, -6.774, -4.214], [-4.17, -9.329, -4.214], [-8.341, -13.552, -4.214], [-4.17, -2.551, -4.214], [-4.17, -13.552, -4.214], [-8.341, -2.551, -4.214], [-10.426, -10.163, -3.01], [-10.426, -12.718, -3.01], [-6.256, -10.163, -3.01], [-6.256, -12.718, -3.01], [-6.256, -3.386, -3.01], [-6.256, -5.94, -3.01], [-2.085, -3.386, -3.01], [-2.085, -5.94, -3.01], [-6.256, -6.774, -0.602], [-6.256, -9.329, -0.602], [-2.085, -6.774, -0.602], [-10.426, -9.329, -0.602], [-6.256, -13.552, -0.602], [-2.085, -2.551, -0.602], [-10.426, -13.552, -0.602], [-6.256, -2.551, -0.602], [-8.341, -10.163, 0.602], [-8.341, -12.718, 0.602], [-4.17, -10.163, 0.602], [-4.17, -12.718, 0.602], [-4.17, -3.386, 0.602], [-4.17, -5.94, 0.602], [-8.341, -3.386, 0.602], [-8.341, -5.94, 0.602], [-4.17, -6.774, 3.01], [-4.17, -9.329, 3.01], [-8.341, -6.774, 3.01], [-8.341, -9.329, 3.01], [-4.17, -13.552, 3.01], [-8.341, -2.551, 3.01], [-8.341, -13.552, 3.01], [-4.17, -2.551, 3.01], [-6.256, -10.163, 4.214], [-6.256, -12.718, 4.214], [-10.426, -10.163, 4.214], [-10.426, -12.718, 4.214], [-2.085, -3.386, 4.214], [-2.085, -5.94, 4.214], [-6.256, -3.386, 4.214], [-6.256, -5.94, 4.214], [-2.128, -6.796, 6.598], [-10.415, -9.339, 6.618], [-6.281, -6.792, 6.619], [-6.239, -9.342, 6.628], [-10.48, -13.579, 6.587], [-6.258, -2.574, 6.624], [-6.193, -13.562, 6.62], [-2.073, -2.564, 6.632], [-8.351, -12.69, 7.628], [-4.167, -3.43, 7.794], [-4.15, -10.215, 7.799], [-8.389, -5.943, 7.788], [-8.333, -3.388, 7.848], [-8.33, -10.148, 7.842], [-4.194, -5.974, 7.824], [-4.144, -12.764, 7.894], [-4.263, -0.067, 9.936], [-4.17, -2.612, 10.201], [-4.054, -9.348, 10.197], [-8.487, -6.786, 10.164], [-4.138, -6.804, 10.231], [-8.321, -9.327, 10.258], [-8.263, -2.585, 10.279], [-12.326, -13.579, 10.375], [-6.3, -12.761, 11.062], [-6.151, -10.218, 11.254], [-2.036, -3.387, 11.385], [-6.328, -6.009, 11.31], [-6.197, -3.46, 11.469], [-10.376, -10.363, 11.424], [-10.215, -12.843, 11.53], [-2.15, -5.921, 11.553], [-7.559, -12.98, 13.203], [-7.418, -6.689, 13.465], [-2.58, -2.136, 13.597], [-10.462, -9.095, 13.652], [-6.124, -10.518, 13.843], [-5.931, -3.054, 14.04], [-3.02, -6.527, 14.008], [-8.192, -0.134, 14.133], [-3.835, -3.399, 15.016], [-6.856, -8.844, 15.062], [-4.512, -11.595, 15.057], [-6.213, -0.901, 15.084], [-1.326, -1.436, 15.235], [-7.346, -4.335, 15.273], [-5.23, -7.238, 15.448], [-9.102, -5.783, 15.245], [-11.109, -10.039, 15.442], [-8.666, -12.878, 15.476], [-2.116, -4.295, 16.189], [-11.152, -12.59, 16.165], [-5.239, -9.814, 16.251], [-7.748, -7.178, 16.294], [-4.429, -1.692, 16.317], [-8.646, -2.944, 16.64], [-6.152, -5.637, 16.791], [-2.729, -0.243, 16.73], [-9.507, -11.134, 16.728], [-3.619, -8.345, 16.767], [-10.23, -6.807, 16.956], [-7.826, -9.598, 16.982], [-4.472, -4.174, 17.012], [-5.294, -12.268, 17.084], [-6.953, -1.505, 17.109], [-4.481, -6.628, 17.958], [-7.794, -12.056, 17.888], [-10.298, -9.347, 17.902], [-1.12, -1.242, 17.946], [-7.002, -3.916, 17.942], [-5.279, -2.431, 18.374], [-8.631, -7.89, 18.37], [-11.945, -13.276, 18.298], [-2.808, -5.13, 18.338], [-6.132, -10.527, 18.329], [-6.956, -6.378, 18.766], [-10.275, -11.775, 18.751], [-1.108, -3.666, 18.667], [-4.435, -9.051, 18.762], [-3.574, -0.946, 18.729], [-6.124, -0.69, 19.567], [-9.495, -6.138, 19.547], [-4.467, -11.542, 19.528], [-3.639, -3.427, 19.595], [-6.979, -8.833, 19.592], [-8.598, -12.768, 19.994], [-7.816, -4.648, 20.024], [-11.142, -10.067, 20.037], [-1.937, -1.957, 20.018], [-5.3, -7.354, 20.069], [-6.118, -3.166, 20.381], [-9.45, -8.572, 20.39], [-0.266, -0.437, 20.36], [-3.615, -5.852, 20.366], [-6.943, -11.256, 20.38], [-9.469, -11.044, 21.253], [-8.639, -2.931, 21.283], [-3.65, -8.351, 21.302], [-2.781, -0.206, 21.256], [-6.169, -5.635, 21.296], [-7.803, -9.545, 21.659], [-6.952, -1.423, 21.593], [-10.311, -6.836, 21.618], [-5.272, -12.249, 21.581], [-4.477, -4.146, 21.654], [-9.423, -13.496, 22.037], [-8.628, -5.36, 22.081], [-3.59, -10.77, 22.118], [-2.771, -2.663, 22.054], [-6.11, -8.079, 22.112], [-8.698, -7.849, 22.937], [-11.944, -13.234, 22.841], [-2.806, -5.12, 22.906], [-6.143, -10.548, 22.888], [-5.313, -2.403, 22.902], [-7.007, -6.375, 23.332], [-10.239, -11.783, 23.267], [-1.12, -3.636, 23.328], [-4.475, -9.078, 23.365], [-3.616, -0.929, 23.268]]}}, {"contact_face": "(111)", "contact_strains_percent": [6.7, -6.2], "area_angstrom2": 113.1, "formula": "Cd64Ni45S67Si89", "electron_barrier_eV": 0.42, "hole_barrier_eV": 1.75, "interface_energy_J_per_m2": 0.88, "rough_electron_barriers_at_the_semiconductors_upper_and_lower_faces_from_the_field_in_its_middle_eV": [0.7, 0.13], "k_mesh": [4, 4, 1], "largest_force_eV_per_angstrom": 0.027, "relaxation_settled": true, "thickest_mixed_layer_angstrom": 0.0, "contact_atoms": 134, "contact_atoms_over_3.6_angstrom_from_the_semiconductors": 100, "structure_from_the_learned_potential": {"lattice_angstrom": [[8.341, 6.778, 0.0], [-8.341, 6.778, 0.0], [-4.271, -1.646, 45.32]], "species": ["Si", "Si", "Si", "Si", "Si", "Si", "Si", "Si", "Si", "Si", "Si", "Si", "Si", "Si", "Si", "Si", "Si", "Si", "Ni", "Ni", "Ni", "Ni", "Ni", "Ni", "Ni", "Ni", "Ni", "Si", "Si", "Si", "Si", "Si", "Si", "Si", "Si", "S", "S", "Cd", "Cd", "Cd", "Cd", "S", "S", "S", "S", "Cd", "S", "Cd", "Cd", "S", "S", "Cd", "Cd", "S", "S", "Cd", "Cd", "S", "Cd", "S", "S", "S", "S", "Cd", "Cd", "S", "Cd", "Cd", "Cd", "S", "Cd", "S", "Cd", "S", "Cd", "S", "Cd", "S", "Cd", "S", "Cd", "S", "Cd", "S", "Cd", "S", "Cd", "S", "Cd", "S", "Cd", "S", "Cd", "S", "Cd", "S", "Cd", "S", "Cd", "S", "Cd", "S", "Cd", "S", "Cd", "S", "Cd", "S", "Cd", "S", "Cd", "S", "Cd", "S", "Cd", "S", "Cd", "S", "Cd", "S", "Cd", "S", "Cd", "S", "Cd", "S", "Cd", "S", "Cd", "S", "Cd", "S", "S", "S", "S", "Cd", "Cd", "Cd", "S", "Cd", "Cd", "Cd", "Cd", "S", "S", "S", "Cd", "S", "S", "S", "S", "Cd", "Cd", "S", "Cd", "Cd", "S", "S", "S", "Cd", "Cd", "Cd", "Cd", "S", "S", "S", "Si", "Si", "Si", "Si", "Si", "Si", "Si", "Si", "Si", "Ni", "Ni", "Ni", "Ni", "Ni", "Ni", "Ni", "Ni", "Ni", "Si", "Si", "Si", "Si", "Si", "Si", "Si", "Si", "Si", "Si", "Si", "Si", "Si", "Si", "Si", "Si", "Si", "Si", "Ni", "Ni", "Ni", "Ni", "Ni", "Ni", "Ni", "Ni", "Ni", "Si", "Si", "Si", "Si", "Si", "Si", "Si", "Si", "Si", "Si", "Si", "Si", "Si", "Si", "Si", "Si", "Si", "Si", "Ni", "Ni", "Ni", "Ni", "Ni", "Ni", "Ni", "Ni", "Ni", "Si", "Si", "Si", "Si", "Si", "Si", "Si", "Si", "Si", "Si", "Si", "Si", "Si", "Si", "Si", "Si", "Si", "Si", "Ni", "Ni", "Ni", "Ni", "Ni", "Ni", "Ni", "Ni", "Ni"], "cartesian_positions_angstrom": [[-2.701, 8.388, -18.694], [-1.752, 4.647, -18.67], [1.92, 3.116, -18.65], [-5.485, 6.143, -18.654], [3.819, 9.155, -18.599], [4.694, 5.386, -18.568], [0.091, 10.662, -18.576], [0.984, 6.853, -18.562], [-0.861, 0.888, -18.525], [-3.27, 6.343, -17.188], [2.293, 10.789, -17.117], [-4.133, 10.027, -17.08], [-6.948, 7.816, -17.071], [-0.45, 8.57, -17.049], [-1.429, 12.29, -16.985], [0.47, 4.68, -17.039], [-2.251, 2.579, -16.968], [3.165, 7.058, -16.948], [-1.74, 4.718, -16.483], [-2.644, 8.354, -16.451], [2.034, 3.09, -16.424], [3.84, 9.213, -16.341], [-5.439, 6.105, -16.385], [4.659, 5.354, -16.263], [0.931, 6.852, -16.272], [0.118, 10.693, -16.259], [-0.864, 0.811, -16.247], [-3.922, 4.57, -15.582], [-4.81, 8.135, -15.558], [-2.12, 10.392, -15.526], [0.8, 12.755, -15.523], [1.638, 8.92, -15.51], [5.239, 7.462, -15.5], [2.335, 5.159, -15.397], [-1.254, 6.949, -15.19], [-2.152, 5.074, -14.296], [-0.016, 0.538, -14.018], [1.118, 3.036, -13.92], [4.473, 4.431, -13.707], [0.064, 10.165, -13.686], [3.427, 9.662, -13.614], [-4.85, 8.551, -13.457], [5.043, 7.707, -13.378], [-1.084, 7.915, -13.274], [0.129, 4.038, -11.715], [-4.148, 6.868, -11.564], [-4.267, 4.27, -11.557], [-0.004, 6.565, -11.443], [8.277, 6.787, -11.404], [-0.006, 11.027, -11.363], [4.242, 4.309, -11.224], [4.226, 6.793, -10.997], [-2.08, 3.481, -10.43], [1.996, 7.654, -10.274], [-6.272, 7.565, -10.251], [2.07, 3.336, -10.206], [-2.032, 9.997, -10.166], [-2.113, 7.464, -10.144], [2.108, 10.246, -10.139], [6.353, 7.724, -10.084], [-2.076, 4.183, -7.933], [2.073, 4.232, -7.84], [-2.074, 10.984, -7.812], [-6.264, 6.781, -7.824], [2.05, 6.79, -7.833], [2.1, 10.999, -7.756], [6.288, 6.76, -7.712], [-2.136, 6.725, -7.721], [-0.022, 3.417, -6.623], [0.028, 0.857, -6.597], [-4.114, 3.383, -6.611], [4.148, 7.6, -6.639], [4.162, 3.411, -6.611], [-4.208, 7.63, -6.605], [-0.007, 10.154, -6.589], [-0.018, 7.602, -6.622], [4.17, 6.781, -4.214], [4.17, 4.226, -4.214], [0.0, 6.781, -4.214], [0.0, 4.226, -4.214], [0.0, 0.003, -4.214], [0.0, 11.004, -4.214], [-4.17, 6.781, -4.214], [-4.17, 4.226, -4.214], [2.085, 3.392, -3.01], [-6.256, 7.615, -3.01], [-2.085, 3.392, -3.01], [6.256, 7.615, -3.01], [-2.085, 10.169, -3.01], [-2.085, 7.615, -3.01], [2.085, 10.169, -3.01], [2.085, 7.615, -3.01], [6.256, 6.781, -0.602], [-2.085, 11.004, -0.602], [2.085, 6.781, -0.602], [2.085, 4.226, -0.602], [-6.256, 6.781, -0.602], [2.085, 11.004, -0.602], [-2.085, 6.781, -0.602], [-2.085, 4.226, -0.602], [4.17, 3.392, 0.602], [-4.17, 7.615, 0.602], [0.0, 3.392, 0.602], [0.0, 0.837, 0.602], [0.0, 10.169, 0.602], [0.0, 7.615, 0.602], [-4.17, 3.392, 0.602], [4.17, 7.615, 0.602], [0.0, 0.003, 3.01], [0.0, 11.004, 3.01], [4.17, 6.781, 3.01], [4.17, 4.226, 3.01], [-4.17, 6.781, 3.01], [-4.17, 4.226, 3.01], [0.0, 6.781, 3.01], [0.0, 4.226, 3.01], [-2.085, 10.169, 4.214], [-2.085, 7.615, 4.214], [2.085, 3.392, 4.214], [-6.256, 7.615, 4.214], [2.085, 10.169, 4.214], [2.085, 7.615, 4.214], [-2.085, 3.392, 4.214], [6.256, 7.615, 4.214], [-6.261, 6.771, 6.612], [2.062, 10.992, 6.641], [6.319, 6.752, 6.593], [-2.059, 10.978, 6.643], [-2.073, 6.76, 6.603], [-2.061, 4.208, 6.626], [2.045, 6.751, 6.585], [2.074, 4.2, 6.634], [4.176, 7.628, 7.625], [-0.004, 7.64, 7.79], [-4.158, 7.586, 7.787], [-4.168, 10.136, 7.8], [0.002, 3.364, 7.859], [-4.169, 3.398, 7.807], [0.018, 0.806, 7.859], [0.005, 10.202, 7.926], [4.17, 6.624, 9.909], [0.033, 6.81, 10.171], [-4.145, 6.806, 10.194], [4.236, 4.124, 10.222], [-4.147, 4.259, 10.205], [-0.039, 4.246, 10.262], [0.005, -0.005, 10.297], [-0.01, 10.983, 10.388], [2.231, 7.699, 11.15], [6.111, 7.514, 11.208], [-6.219, 7.783, 11.332], [-2.143, 3.292, 11.392], [2.106, 3.567, 11.467], [-2.052, 7.503, 11.464], [2.131, 10.238, 11.537], [-2.02, 10.063, 11.697], [1.095, 5.119, 13.583], [4.779, 4.139, 13.599], [-4.945, 4.606, 13.606], [2.481, 7.372, 13.642], [-1.122, 6.584, 13.649], [5.718, 6.849, 13.656], [-6.157, 6.92, 13.672], [0.289, 8.916, 13.75], [-0.2, 12.541, 13.801], [-1.339, 2.586, 13.81], [-3.385, 10.721, 15.716], [-5.215, 4.572, 15.726], [1.281, 5.311, 15.74], [4.051, 7.72, 15.746], [-1.599, 3.2, 15.782], [-6.223, 8.444, 15.786], [-2.502, 6.983, 15.802], [0.241, 9.264, 15.828], [-0.516, 12.95, 15.831], [5.574, 6.032, 16.605], [-4.706, 6.699, 16.605], [-0.965, 5.256, 16.604], [1.788, 7.427, 16.61], [2.75, 3.725, 16.653], [-1.957, 9.057, 16.692], [4.587, 9.749, 16.705], [0.961, 11.238, 16.735], [-0.065, 1.47, 16.743], [3.361, 5.818, 17.254], [-4.149, 8.814, 17.277], [2.391, 9.518, 17.301], [-3.18, 5.085, 17.285], [-1.302, 11.117, 17.302], [0.514, 3.563, 17.303], [-0.449, 7.367, 17.311], [6.078, 8.117, 17.366], [-6.882, 6.605, 17.371], [5.557, 5.981, 18.89], [-0.924, 5.213, 18.883], [1.839, 7.462, 18.882], [-4.64, 6.706, 18.89], [2.779, 3.712, 18.901], [-3.724, 2.961, 18.944], [-1.873, 9.0, 18.931], [0.926, 11.246, 18.958], [-0.025, 1.461, 18.97], [2.404, 9.542, 19.716], [-3.134, 5.049, 19.687], [-6.844, 6.561, 19.735], [6.104, 8.06, 19.745], [-0.368, 7.302, 19.683], [-4.085, 8.792, 19.691], [0.568, 3.553, 19.707], [-1.301, 11.085, 19.711], [3.345, 5.802, 19.678], [1.133, 5.636, 20.475], [3.893, 7.881, 20.479], [0.188, 9.392, 20.469], [4.827, 4.117, 20.453], [-1.642, 3.378, 20.472], [-5.343, 4.865, 20.466], [7.61, 6.386, 20.485], [-2.58, 7.134, 20.465], [2.056, 1.882, 20.484], [2.421, 9.542, 22.027], [-3.119, 5.023, 22.006], [-6.84, 6.548, 22.034], [6.115, 8.053, 22.042], [-0.351, 7.272, 22.008], [-4.053, 8.776, 22.005], [0.588, 3.526, 22.02], [-1.292, 11.051, 22.023], [3.345, 5.774, 22.006], [-5.332, 4.858, 22.788], [-2.553, 7.1, 22.799], [2.081, 1.855, 22.82], [-1.622, 3.362, 22.803], [0.205, 9.359, 22.787], [4.829, 4.092, 22.789], [1.141, 5.606, 22.826], [7.612, 6.372, 22.799], [3.906, 7.859, 22.808], [1.706, 7.696, 23.609], [-3.835, 3.17, 23.567], [0.786, 11.454, 23.537], [5.402, 6.178, 23.584], [-1.064, 5.441, 23.625], [-4.759, 6.946, 23.59], [-0.134, 1.676, 23.58], [-2.003, 9.193, 23.579], [2.637, 3.943, 23.631], [-5.321, 4.851, 25.114], [-2.54, 7.068, 25.142], [2.093, 1.841, 25.142], [-1.615, 3.345, 25.133], [0.229, 9.335, 25.117], [4.845, 4.067, 25.122], [1.148, 5.588, 25.168], [7.618, 6.36, 25.106], [3.928, 7.842, 25.138], [-4.742, 6.935, 25.911], [-1.993, 9.171, 25.879], [2.645, 3.921, 25.981], [-1.065, 5.423, 25.98], [0.774, 11.446, 25.81], [5.4, 6.153, 25.892], [1.734, 7.672, 25.93], [-0.132, 1.667, 25.888], [-3.821, 3.164, 25.858]]}, "structure_relaxed_in_r2scan": {"lattice_angstrom": [[8.341, 6.778, 0.0], [-8.341, 6.778, 0.0], [-4.316, -1.506, 45.284]], "species": ["Si", "Si", "Si", "Si", "Si", "Si", "Si", "Si", "Si", "Si", "Si", "Si", "Si", "Si", "Si", "Si", "Si", "Si", "Ni", "Ni", "Ni", "Ni", "Ni", "Ni", "Ni", "Ni", "Ni", "Si", "Si", "Si", "Si", "Si", "Si", "Si", "Si", "S", "S", "Cd", "Cd", "Cd", "Cd", "S", "S", "S", "S", "Cd", "S", "Cd", "Cd", "S", "S", "Cd", "Cd", "S", "S", "Cd", "Cd", "S", "Cd", "S", "S", "S", "S", "Cd", "Cd", "S", "Cd", "Cd", "Cd", "S", "Cd", "S", "Cd", "S", "Cd", "S", "Cd", "S", "Cd", "S", "Cd", "S", "Cd", "S", "Cd", "S", "Cd", "S", "Cd", "S", "Cd", "S", "Cd", "S", "Cd", "S", "Cd", "S", "Cd", "S", "Cd", "S", "Cd", "S", "Cd", "S", "Cd", "S", "Cd", "S", "Cd", "S", "Cd", "S", "Cd", "S", "Cd", "S", "Cd", "S", "Cd", "S", "Cd", "S", "Cd", "S", "Cd", "S", "Cd", "S", "Cd", "S", "S", "S", "S", "Cd", "Cd", "Cd", "S", "Cd", "Cd", "Cd", "Cd", "S", "S", "S", "Cd", "S", "S", "S", "S", "Cd", "Cd", "S", "Cd", "Cd", "S", "S", "S", "Cd", "Cd", "Cd", "Cd", "S", "S", "S", "Si", "Si", "Si", "Si", "Si", "Si", "Si", "Si", "Si", "Ni", "Ni", "Ni", "Ni", "Ni", "Ni", "Ni", "Ni", "Ni", "Si", "Si", "Si", "Si", "Si", "Si", "Si", "Si", "Si", "Si", "Si", "Si", "Si", "Si", "Si", "Si", "Si", "Si", "Ni", "Ni", "Ni", "Ni", "Ni", "Ni", "Ni", "Ni", "Ni", "Si", "Si", "Si", "Si", "Si", "Si", "Si", "Si", "Si", "Si", "Si", "Si", "Si", "Si", "Si", "Si", "Si", "Si", "Ni", "Ni", "Ni", "Ni", "Ni", "Ni", "Ni", "Ni", "Ni", "Si", "Si", "Si", "Si", "Si", "Si", "Si", "Si", "Si", "Si", "Si", "Si", "Si", "Si", "Si", "Si", "Si", "Si", "Ni", "Ni", "Ni", "Ni", "Ni", "Ni", "Ni", "Ni", "Ni"], "cartesian_positions_angstrom": [[-2.676, 8.368, -18.688], [-1.73, 4.637, -18.643], [1.949, 3.094, -18.635], [-5.458, 6.103, -18.648], [3.835, 9.146, -18.595], [4.72, 5.359, -18.549], [0.11, 10.636, -18.576], [1.011, 6.84, -18.56], [-0.829, 0.873, -18.499], [-3.273, 6.384, -17.16], [2.285, 10.822, -17.116], [-4.142, 10.065, -17.075], [-6.958, 7.845, -17.058], [-0.453, 8.577, -17.041], [-1.414, 12.334, -16.956], [0.489, 4.709, -17.054], [-2.256, 2.644, -16.959], [3.185, 7.09, -16.94], [-1.703, 4.81, -16.442], [-2.654, 8.419, -16.446], [2.043, 3.122, -16.402], [3.838, 9.251, -16.344], [-5.458, 6.146, -16.386], [4.673, 5.389, -16.254], [0.957, 6.874, -16.281], [0.118, 10.702, -16.267], [-0.86, 0.863, -16.228], [-3.929, 4.591, -15.6], [-4.795, 8.156, -15.562], [-2.104, 10.44, -15.535], [0.786, 12.767, -15.523], [1.634, 8.953, -15.54], [5.244, 7.506, -15.514], [2.382, 5.178, -15.43], [-1.295, 6.92, -15.276], [-2.252, 5.046, -14.234], [-0.048, 0.518, -13.997], [1.012, 3.011, -13.976], [4.484, 4.372, -13.7], [0.032, 10.146, -13.693], [3.406, 9.674, -13.618], [-4.883, 8.56, -13.447], [5.051, 7.745, -13.385], [-1.058, 7.858, -13.336], [0.12, 4.043, -11.7], [-4.135, 6.856, -11.625], [-4.289, 4.262, -11.538], [0.012, 6.574, -11.464], [8.299, 6.781, -11.399], [-0.016, 11.021, -11.363], [4.233, 4.326, -11.205], [4.231, 6.81, -11.034], [-2.083, 3.479, -10.442], [2.006, 7.656, -10.262], [-6.249, 7.561, -10.249], [2.063, 3.328, -10.221], [-2.042, 10.004, -10.17], [-2.112, 7.471, -10.167], [2.085, 10.239, -10.137], [6.359, 7.723, -10.088], [-2.082, 4.189, -7.936], [2.07, 4.227, -7.843], [-2.072, 10.986, -7.808], [-6.259, 6.779, -7.83], [2.055, 6.78, -7.835], [2.092, 11.001, -7.75], [6.29, 6.758, -7.728], [-2.138, 6.728, -7.754], [-0.026, 3.414, -6.629], [0.028, 0.858, -6.596], [-4.117, 3.38, -6.617], [4.153, 7.6, -6.636], [4.161, 3.407, -6.617], [-4.201, 7.63, -6.605], [-0.01, 10.14, -6.588], [-0.021, 7.593, -6.625], [4.17, 6.781, -4.214], [4.17, 4.226, -4.214], [0.0, 6.781, -4.214], [0.0, 4.226, -4.214], [0.0, 0.003, -4.214], [0.0, 11.004, -4.214], [-4.17, 6.781, -4.214], [-4.17, 4.226, -4.214], [2.085, 3.392, -3.01], [-6.256, 7.615, -3.01], [-2.085, 3.392, -3.01], [6.256, 7.615, -3.01], [-2.085, 10.169, -3.01], [-2.085, 7.615, -3.01], [2.085, 10.169, -3.01], [2.085, 7.615, -3.01], [6.256, 6.781, -0.602], [-2.085, 11.004, -0.602], [2.085, 6.781, -0.602], [2.085, 4.226, -0.602], [-6.256, 6.781, -0.602], [2.085, 11.004, -0.602], [-2.085, 6.781, -0.602], [-2.085, 4.226, -0.602], [4.17, 3.392, 0.602], [-4.17, 7.615, 0.602], [0.0, 3.392, 0.602], [0.0, 0.837, 0.602], [0.0, 10.169, 0.602], [0.0, 7.615, 0.602], [-4.17, 3.392, 0.602], [4.17, 7.615, 0.602], [0.0, 0.003, 3.01], [0.0, 11.004, 3.01], [4.17, 6.781, 3.01], [4.17, 4.226, 3.01], [-4.17, 6.781, 3.01], [-4.17, 4.226, 3.01], [0.0, 6.781, 3.01], [0.0, 4.226, 3.01], [-2.085, 10.169, 4.214], [-2.085, 7.615, 4.214], [2.085, 3.392, 4.214], [-6.256, 7.615, 4.214], [2.085, 10.169, 4.214], [2.085, 7.615, 4.214], [-2.085, 3.392, 4.214], [6.256, 7.615, 4.214], [-6.257, 6.767, 6.622], [2.059, 10.994, 6.637], [6.321, 6.75, 6.607], [-2.062, 10.979, 6.641], [-2.071, 6.758, 6.616], [-2.061, 4.209, 6.625], [2.046, 6.746, 6.593], [2.072, 4.199, 6.632], [4.175, 7.635, 7.622], [-0.0, 7.639, 7.798], [-4.158, 7.591, 7.795], [-4.17, 10.137, 7.819], [0.002, 3.356, 7.875], [-4.172, 3.402, 7.818], [0.025, 0.802, 7.869], [0.003, 10.198, 7.94], [4.169, 6.621, 9.913], [0.045, 6.795, 10.185], [-4.155, 6.812, 10.215], [4.238, 4.123, 10.236], [-4.168, 4.267, 10.208], [-0.03, 4.235, 10.274], [0.018, 0.003, 10.326], [-0.018, 10.988, 10.394], [2.236, 7.685, 11.161], [6.114, 7.539, 11.174], [-6.21, 7.782, 11.386], [-2.158, 3.313, 11.414], [2.115, 3.569, 11.522], [-2.044, 7.492, 11.457], [2.113, 10.219, 11.554], [-2.009, 10.058, 11.753], [1.079, 5.108, 13.604], [4.776, 4.145, 13.623], [-4.92, 4.542, 13.608], [2.449, 7.381, 13.674], [-1.155, 6.564, 13.659], [5.739, 6.87, 13.639], [-6.118, 6.86, 13.719], [0.251, 8.908, 13.745], [-0.209, 12.537, 13.779], [-1.336, 2.577, 13.799], [-3.385, 10.664, 15.746], [-5.209, 4.5, 15.742], [1.274, 5.272, 15.769], [4.075, 7.641, 15.758], [-1.596, 3.109, 15.807], [-6.218, 8.399, 15.847], [-2.508, 6.903, 15.846], [0.265, 9.191, 15.846], [-0.493, 12.848, 15.838], [5.589, 5.952, 16.627], [-4.716, 6.641, 16.579], [-0.976, 5.188, 16.596], [1.816, 7.375, 16.601], [2.753, 3.657, 16.66], [-1.941, 8.955, 16.686], [4.596, 9.655, 16.713], [0.972, 11.163, 16.749], [-0.043, 1.383, 16.736], [3.368, 5.757, 17.24], [-4.135, 8.759, 17.273], [2.405, 9.467, 17.306], [-3.195, 5.003, 17.262], [-1.292, 11.027, 17.26], [0.516, 3.495, 17.269], [-0.42, 7.29, 17.281], [6.1, 8.04, 17.364], [-6.878, 6.522, 17.371], [5.559, 5.962, 18.895], [-0.927, 5.186, 18.865], [1.846, 7.435, 18.873], [-4.646, 6.68, 18.867], [2.784, 3.676, 18.897], [-3.721, 2.921, 18.941], [-1.88, 8.962, 18.919], [0.936, 11.213, 18.964], [-0.015, 1.422, 18.962], [2.423, 9.5, 19.731], [-3.125, 5.017, 19.665], [-6.828, 6.52, 19.745], [6.133, 8.027, 19.751], [-0.359, 7.264, 19.669], [-4.08, 8.754, 19.686], [0.576, 3.52, 19.682], [-1.29, 11.04, 19.691], [3.356, 5.771, 19.668], [1.146, 5.61, 20.454], [3.926, 7.848, 20.475], [0.205, 9.356, 20.449], [4.842, 4.086, 20.425], [-1.628, 3.353, 20.453], [-5.325, 4.833, 20.448], [7.631, 6.345, 20.466], [-2.569, 7.103, 20.451], [2.066, 1.848, 20.479], [2.41, 9.569, 22.027], [-3.134, 5.051, 21.98], [-6.85, 6.579, 22.035], [6.107, 8.084, 22.038], [-0.363, 7.298, 21.989], [-4.067, 8.797, 21.988], [0.576, 3.56, 22.002], [-1.3, 11.076, 22.007], [3.336, 5.804, 21.992], [-5.334, 4.888, 22.774], [-2.556, 7.125, 22.782], [2.074, 1.892, 22.811], [-1.626, 3.403, 22.778], [0.2, 9.386, 22.772], [4.823, 4.121, 22.757], [1.142, 5.644, 22.813], [7.609, 6.398, 22.786], [3.908, 7.891, 22.8], [1.71, 7.736, 23.602], [-3.832, 3.211, 23.549], [0.785, 11.488, 23.515], [5.402, 6.214, 23.568], [-1.063, 5.486, 23.608], [-4.76, 6.984, 23.568], [-0.141, 1.717, 23.559], [-2.011, 9.229, 23.548], [2.635, 3.984, 23.616], [-5.363, 4.961, 25.098], [-2.572, 7.173, 25.11], [2.057, 1.953, 25.124], [-1.654, 3.46, 25.106], [0.187, 9.449, 25.095], [4.815, 4.174, 25.091], [1.118, 5.707, 25.157], [7.585, 6.46, 25.097], [3.898, 7.95, 25.113], [-4.764, 7.047, 25.886], [-2.024, 9.279, 25.842], [2.623, 4.041, 25.972], [-1.079, 5.541, 25.963], [0.751, 11.552, 25.795], [5.376, 6.266, 25.876], [1.717, 7.797, 25.928], [-0.171, 1.788, 25.86], [-3.85, 3.277, 25.843]]}}], "notes_on_the_results": {"notes": ["at electron barriers under 0.18 eV the Fermi level is inside r²SCAN's own conduction band, whose electrons may hold the barrier up", "the search could add or remove atoms at the chemical potentials given, as if from a reservoir, and the interface energy includes what that gained; had the two crystals been their only source, with pure elements left over, the same cells would give 1.22 J/m², or less if those elements reacted in turn", "the calculated gap is 0.2 to 0.4 eV narrower than the measured one"]}, "run_times": ["structure search with the learned potential PET-MAD, 2 runs (230 to 265 atoms): 1,936 to 1,980 s each on 16 vCPUs (AMD EPYC).", "r²SCAN relaxation in our DFT code (230 atoms): 776 s on 16 vCPUs (AMD EPYC).", "r²SCAN single point in our DFT code (230 atoms): 1,065 s on 60 vCPUs (Intel Xeon).", "r²SCAN relaxation in our DFT code (265 atoms): 370 s on 60 vCPUs (Intel Xeon).", "r²SCAN single point in our DFT code (265 atoms): 589 s on 60 vCPUs (AMD EPYC)."]}